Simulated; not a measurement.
{"formula": "LiTlPtF6", "space_group": "P-31c", "property": "electric field gradients and quadrupole couplings", "method": {"name": "r²SCAN", "program": "dft", "known_error": "In our tests on 74 crystals, 83 quadrupole couplings of various elements lay typically 10% from the measured ones, and within 25% four times in five, though small ones can be far off."}, "notes": ["The gradients are for atoms at rest. Vzz is the tensor's principal value of largest size.", "Spin–orbit coupling is left out, which can move the gradients at and beside Tl and Pt. In our tests it moved some heavy elements' by next to nothing, and Bi's in Bi₂Se₃ by over half.", "We haven't compared a gradient at Tl with measurement, so the known error doesn't cover it.", "The remaining notes are on the crystal's structure and ground state.", "In our tests on compounds of Rh, Ir, Pd, Pt or Au with oxygen or a halogen, the gap in r²SCAN was typically 30 to 50% narrower than HSE06's, which may itself be too wide."], "structure": {"cell": {"a": 5.239, "c": 12.321}, "sites": [["Li", "2c", "1/3", "2/3", 0.25], ["Tl", "2b", 0, 0, 0], ["Pt", "2d", "2/3", "1/3", 0.25], ["F", "12i", 0.0146, 0.3673, 0.6624]], "relaxed_in": "r²SCAN", "starting_structure": "a calculated one from the Alexandria database"}, "values": {"sites": {"Li": {"Vzz_1e21_V_per_m2": 0.0}, "Tl": {"Vzz_1e21_V_per_m2": -10.3, "asymmetry": 0.0}, "Pt": {"Vzz_1e21_V_per_m2": null}, "F": {"Vzz_1e21_V_per_m2": 20.9, "asymmetry": 0.16}}}, "ground_state": {"method": "r²SCAN", "program": "dft", "energy_above_hull_meV_per_atom": 30, "magnetic_order": "none"}, "notes_on_the_results": {"notes": ["In 10²¹ V/m², Vzz comes out as −0.79 (asymmetry 0.00) at Pt. That isn't given as a value, since it's what is left of large parts that cancel, on which our codes have disagreed.", "At Li, Vzz is under 0.005 in size, and is counted as zero."]}, "run_times": {"this_property": ["r²SCAN single point with electric field gradients (18 atoms, 147 k-points): 15 s on 4 vCPUs (Intel Xeon)."]}}